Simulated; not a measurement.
{"formula": "Na2MgSn2S6", "space_group": "C2/m", "property": "Bader charges", "method": {"name": "r²SCAN, with Bader's analysis of the density", "program": "our DFT code", "known_error": "In our tests on over 100 crystals, our DFT code's and VASP's mean charges of an element differed by 0.01 e in the median, and by about 0.3 e at most, in perchlorates, where our DFT code's match a calculation with all the electrons."}, "notes": ["A Bader charge is not an oxidation state: in a salt it's usually smaller, and in an alloy it also counts how the atoms share the space.", "Our own script averages the atoms' charges, and gives any maximum of the density on a bond between two like atoms of a non-metal or metalloid to those atoms.", "The values leave out spin–orbit coupling.", "The remaining notes are on the crystal's structure and ground state.", "The gap in r²SCAN is typically 20 to 30% too narrow, by our tests."], "values": {"mean_charges_e": {"Na": 0.87, "Mg": 1.7, "Sn": 1.73, "S": -1.15}, "mean_basin_volumes_Å3": {"Na": 9.6, "Mg": 5.8, "Sn": 14.3, "S": 31.5}}, "structure": {"cell": {"a": 6.449, "b": 11.175, "c": 7.113, "beta": 107.79}, "sites": [["Na", "4g", 0, 0.165, 0], ["Mg", "2c", 0, 0, 0.5], ["Sn", "4h", 0, 0.3321, 0.5], ["S", "4i", 0.2681, 0, 0.2918], ["S", "8j", 0.2398, 0.1717, 0.7142]], "relaxed_in": "r²SCAN", "starting_structure": "a calculated one from the Alexandria database"}, "ground_state": {"method": "r²SCAN", "program": "our DFT code", "energy_above_hull_meV_per_atom": 0, "magnetic_order": "none"}, "run_times": {"this_property": ["Our DFT code, r²SCAN single point with Bader charges (11 atoms, 180 k-points): 28 s on 4 vCPUs (Intel Xeon)."]}}